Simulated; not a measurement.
{"formula": "BeAm2Si2O7", "space_group": "P-42_1m", "property": "band gap", "method": {"name": "HSE06, without phonons or spin–orbit coupling", "program": "our DFT code", "known_error": "We have no test on such magnets, and in our tests on four magnetic dioxides of actinides HSE06 missed the measured gap by 0.3 eV on average."}, "notes": ["The least direct gap is taken within one spin.", "With americium this gap may depend on the code: in our one test, of its diiodide, VASP's was 0.4 eV narrower than our DFT code's.", "HSE06 with spin–orbit coupling isn't set up here for magnets.", "Spin–orbit coupling, which is left out, splits a partly filled f shell, and may change this gap markedly.", "The remaining notes are on the crystal's structure and ground state.", "Nearly all the compounds of Am from which the hull is built are copies of like elements' compounds, so a missing competing phase is likelier than usual.", "A partly filled 5f shell has several states in r²SCAN, and a calculation can end in one that is up to 0.1 eV per atom above the lowest, with another gap and another ranking of the magnetic orders. In our tests against measurement, r²SCAN bound trivalent americium too weakly, by about 0.8 eV for each Am atom, and tetravalent by 0.4. So it can make americium divalent where it really isn't.", "The ground state's moments on americium are the spins alone, without the orbital moments that spin–orbit coupling brings. In trivalent americium, the usual kind, the orbital moment cancels the spin, so americium may really have no moment.", "r²SCAN puts the filled 5f levels of americium too high and the empty ones too low, so the real gap may be much wider than r²SCAN's, as it was by 1.5 to 2 eV in our tests of three dioxides.", "The ground state's two gaps alone don't show whether spin–orbit coupling has inverted the bands.", "r²SCAN can choose the wrong magnetic order, or give one to a crystal that really has none."], "structure": {"cell": {"a": 7.551, "c": 5.32}, "sites": [["Be", "2a", 0, 0, 0], ["Am", "4e", 0.1621, 0.6621, 0.4849], ["Si", "4e", 0.3532, 0.8532, 0.035], ["O", "2c", 0, 0.5, 0.8575], ["O", "4e", 0.3568, 0.8568, 0.7333], ["O", "8f", 0.0842, 0.1676, 0.8341]], "relaxed_in": "r²SCAN", "starting_structure": "a guess, made by putting other elements into another crystal's structure, with its cell estimated from like compounds, by learned potentials and a fit to DFT's volumes"}, "values": {"band_gap_eV": 1.5, "gap_type": "indirect", "valence_top_at": "Z", "conduction_bottom_at": "Γ", "least_direct_gap_eV": 1.57, "least_direct_gap_at": "Γ", "band_gap_with_spin_orbit_eV": null}, "ground_state": {"method": "r²SCAN", "program": "our DFT code", "energy_above_hull_meV_per_atom": 38, "band_gap_eV": 0.31, "band_gap_with_spin_orbit_eV": 0.05, "magnetic_order": "ferromagnetic"}, "notes_on_the_results": {"notes": ["Both edges belong to the majority spin."]}, "run_times": {"this_property": ["Our DFT code, HSE06 single point with band energies (24 atoms, 36 k-points, bands at 4 k-points, spin-polarised): 6.2 min on 16 vCPUs (Intel Xeon).", "Our DFT code, PBEsol+U single point (24 atoms, 8 k-points, spin-polarised): 30 s on 4 vCPUs (Intel Xeon).", "Our DFT code, HSE06 single point (24 atoms, 36 k-points, spin-polarised): 2.4 min on 16 vCPUs (Intel Xeon).", "Together these used 2.3 vCPU-hours."]}}